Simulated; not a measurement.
{"series": "cyclo[CCCH2CHCCCHCH2]* → CCHCH2CCCH2CHC*, on the clean faces of conductors", "what_changes": "the face", "about": "These values are gathered from the members' own records, and the series may have further members that aren't given here. A pair of members is compared in the methods that have both. The methods disagree on it if two put it in opposite orders, each by more than any stated margin, and it's otherwise too close to tell if one is within that margin. Signs are counted likewise. A percentage is null where the mean size is within the margin. Agreement between methods doesn't show that they're right.", "quantities": [{"quantity": "the reaction's energy, in eV", "methods_and_checks": ["Plane-wave PAW DFT. rev-vdW-DF2 made the structures and vibrations, from starts that learned potentials proposed, and r²SCAN+rVV10, optB88-vdW and RPBE are single points on those structures. optB88-vdW is close kin to rev-vdW-DF2, so their agreement shows little, and RPBE has no dispersion, so it binds large fragments too weakly. A star marks what is adsorbed. Each fragment is alone in its cell on a clean face, where a film that grows is crowded and rough. Energies are electronic, with no zero-point energy unless they say so. Against 9 binding energies of H, O and small molecules on Ru, Rh and Ir, derived from measurements, the mean absolute error was 0.33 eV (29% of the mean size) in rev-vdW-DF2, 0.49 (43%) in r²SCAN+rVV10, 0.33 (29%) in optB88-vdW and 0.29 (25%) in RPBE. In rev-vdW-DF2, all of them were too strong. RPBE's error is mostly that of NH₃ and two alkanes, which it binds too weakly or not at all. In rev-vdW-DF2, 7 differences between them of over 0.2 eV (0.61 on average) were 25% off, and 100% had the right sign. So rev-vdW-DF2 missed our pass mark (0.2 eV and 25%, with differences under 50% off and 85% right in sign). Trends between faces are barely tested. No measured case had a halogen, a precursor or a large ligand, or was on Mo or a compound."], "members": [{"member": "Ir(211)", "rev-vdW-DF2": -0.18, "r²SCAN+rVV10": -0.33, "optB88-vdW": -0.14, "RPBE": -0.13}, {"member": "Rh(211)", "rev-vdW-DF2": -0.37, "r²SCAN+rVV10": -0.47, "optB88-vdW": -0.29, "RPBE": -0.28}], "agreement": {"margin": 0.05, "all methods but RPBE": {"on_each_member's_sign": {"agree": 2, "disagree": 0}, "on_each_pair's_order": {"agree": 1, "disagree": 0}}, "all methods": {"on_each_member's_sign": {"agree": 2, "disagree": 0}, "on_each_pair's_order": {"agree": 1, "disagree": 0}}, "r²SCAN+rVV10 against rev-vdW-DF2": {"on_each_member's_sign": {"agree": 2, "disagree": 0}, "on_each_pair's_order": {"agree": 1, "disagree": 0}, "mean_difference": -0.125, "mean_absolute_difference_as_percent_of_the_mean_size": 45.5, "mean_absolute_difference_in_changes_between_members_as_percent_of_their_mean_size": 26.3}, "optB88-vdW against rev-vdW-DF2": {"on_each_member's_sign": {"agree": 2, "disagree": 0}, "on_each_pair's_order": {"agree": 1, "disagree": 0}, "mean_difference": 0.06, "mean_absolute_difference_as_percent_of_the_mean_size": 21.8, "mean_absolute_difference_in_changes_between_members_as_percent_of_their_mean_size": 21.1}, "RPBE against rev-vdW-DF2": {"on_each_member's_sign": {"agree": 2, "disagree": 0}, "on_each_pair's_order": {"agree": 1, "disagree": 0}, "mean_difference": 0.07, "mean_absolute_difference_as_percent_of_the_mean_size": 25.5, "mean_absolute_difference_in_changes_between_members_as_percent_of_their_mean_size": 21.1}}}, {"quantity": "the barrier, as the rise from the reactants to the highest of them, the top and the products, in eV", "methods_and_checks": ["Plane-wave PAW DFT. rev-vdW-DF2 made the structures and vibrations, from starts that learned potentials proposed, and r²SCAN+rVV10, optB88-vdW and RPBE are single points on those structures. optB88-vdW is close kin to rev-vdW-DF2, so their agreement shows little, and RPBE has no dispersion, so it binds large fragments too weakly. A star marks what is adsorbed. Each fragment is alone in its cell on a clean face, where a film that grows is crowded and rough. Energies are electronic, with no zero-point energy unless they say so. Against 15 barriers of small molecules on Ru, Rh, Ir and NiAl, derived from measurements (three are those of functionals that match molecular beams, one of them RPBE), the mean absolute error was 0.41 eV (46% of the mean size) in rev-vdW-DF2, 0.50 (55%) in r²SCAN+rVV10, 0.35 (39%) in optB88-vdW and 0.16 (18%) in RPBE. On average rev-vdW-DF2 put the 7 from the gas 0.56 eV (77%) too low, the 5 splittings on the surface 0.29 eV (31%) too low and the 3 recombinations 0.28 eV (22%) too high. In rev-vdW-DF2, 29 differences between them of over 0.2 eV (0.87 on average) were 58% off, and 86% had the right sign. So rev-vdW-DF2 missed our pass mark (0.2 eV and 25%, with differences under 50% off and 85% right in sign). RPBE met it. Trends between faces are barely tested. No measured case had a halogen, a precursor or a large ligand, or was on Mo or a silicide."], "members": [{"member": "Ir(211)", "rev-vdW-DF2": 0.94, "r²SCAN+rVV10": 0.91, "optB88-vdW": 0.97, "RPBE": 0.93}, {"member": "Rh(211)", "rev-vdW-DF2": 0.92, "r²SCAN+rVV10": 0.91, "optB88-vdW": 0.95, "RPBE": 0.92}], "agreement": {"margin": 0.05, "all methods but RPBE": {"on_each_member's_sign": {"agree": 2, "disagree": 0}, "on_each_pair's_order": {"agree": 0, "disagree": 0, "too_close_to_tell": 1}}, "all methods": {"on_each_member's_sign": {"agree": 2, "disagree": 0}, "on_each_pair's_order": {"agree": 0, "disagree": 0, "too_close_to_tell": 1}}, "r²SCAN+rVV10 against rev-vdW-DF2": {"on_each_member's_sign": {"agree": 2, "disagree": 0}, "on_each_pair's_order": {"agree": 0, "disagree": 0, "too_close_to_tell": 1}, "mean_difference": -0.02, "mean_absolute_difference_as_percent_of_the_mean_size": 2.2, "mean_absolute_difference_in_changes_between_members_as_percent_of_their_mean_size": null}, "optB88-vdW against rev-vdW-DF2": {"on_each_member's_sign": {"agree": 2, "disagree": 0}, "on_each_pair's_order": {"agree": 0, "disagree": 0, "too_close_to_tell": 1}, "mean_difference": 0.03, "mean_absolute_difference_as_percent_of_the_mean_size": 3.2, "mean_absolute_difference_in_changes_between_members_as_percent_of_their_mean_size": null}, "RPBE against rev-vdW-DF2": {"on_each_member's_sign": {"agree": 2, "disagree": 0}, "on_each_pair's_order": {"agree": 0, "disagree": 0, "too_close_to_tell": 1}, "mean_difference": -0.005, "mean_absolute_difference_as_percent_of_the_mean_size": 0.5, "mean_absolute_difference_in_changes_between_members_as_percent_of_their_mean_size": null}}}]}